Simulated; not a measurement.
{"formula": "GaF3", "space_group": "R-3c", "property": "relaxed structure and ground state", "method": {"name": "rVV10", "program": "VASP 6.6.1", "in_general": "The crystal is relaxed with density functional theory in VASP, a plane-wave PAW code, using rVV10, a nonlocal van der Waals functional, with spin. DFT starts from a learned potential's guess (PET-MAD or PET-OMat) where that lies near the starting structure, and from the starting structure too where the guess goes far. A few collinear magnetic orders are tried wherever a moment survives, and the relaxation keeps the starting symmetry unless such an order lowers it. All this is at 0 K, for perfectly ordered crystals, without zero-point energy, spin–orbit coupling or a Hubbard U. VASP gives the energies, forces and stresses, and our own optimiser moves the atoms and the cell, with the stress corrected for the finite cutoff."}, "structure": {"cell": {"a": 4.941, "c": 13.358}, "sites": [["Ga", "6b", 0, 0, 0], ["F", "18e", 0.3652, 0, 0.25]], "relaxed_in": "rVV10", "starting_structure": "a measured one from the Crystallography Open Database", "before_relaxation": {"space_group": "R-3c", "cell": {"a": 5.012, "c": 12.99}, "sites": [["Ga", "6b", 0, 0, 0], ["F", "18e", 0.3924, 0, 0.25]]}}, "values": {"volume_Å3_per_atom": 11.77, "density_g_per_cm3": 4.47, "formation_energy_eV_per_atom": -2.688, "band_gap_eV": 4.57, "least_direct_gap_eV": 4.62, "magnetic_order": "none"}, "measured": ["Measured at an unlisted temperature: a = 5.012 Å and c = 12.990 Å (Zeitschrift für Kristallographie - New Crystal Structures 216, 18, 2001; COD 8100893). The relaxed volume is 0.1% smaller. In the measured cell, the relaxed fractional coordinates put every atom within 0.14 Å of its measured place."], "notes_on_the_results": {"notes": ["Relaxed GaF₃: space group R-3c, 8 atoms in the primitive cell, 11.77 Å³ per atom, 4.47 g/cm³", "Neighbours: Ga has 6 F at 1.93 Å [GaF₆ octahedron]. F has 2 Ga at 1.93 Å (140° apart). The shortest Ga–Ga distance is 3.62 Å.", "Formation energy: −2.688 eV per atom, from α-Ga (space group Cmce) and F₂ molecules.", "Magnetism: no moments survive from a start with parallel spins.", "Band gap (rVV10): 4.57 eV, indirect, from a point near k = (0.13, 0.13, 0) to Γ. The least direct gap is 4.62 eV, at Γ. Here k is in the reciprocal axes of the conventional cell."]}, "run_times": {"this_calculation": ["VASP, rVV10 single point, 2 runs (8 atoms): 22 s (6×6×6 k-mesh) and 24 s (4×4×4 k-mesh, spin-polarised, light settings) on 16 vCPUs.", "The learned potential PET-OMat, finite-difference Hessian to precondition DFT's relaxation (8 atoms): 11 s on 4 vCPUs (AMD EPYC).", "VASP, rVV10 relaxation (8 atoms, 4×4×4 k-mesh, 4 steps): 49 s on 16 vCPUs (AMD EPYC).", "VASP, rVV10 single point with band energies (8 atoms, 100 k-points, bands at 105 k-points): 69 s on 16 vCPUs (AMD EPYC).", "Together these used 44 vCPU-minutes."]}}